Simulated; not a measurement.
{"formula": "MgScInCl6", "space_group": "P-31c", "property": "effective masses", "method": {"name": "r²SCAN+rVV10 without spin–orbit coupling or phonons, as the bare bands' conductivity masses, averaged over each edge's carriers at 300 K", "program": "The DFT code and BoltzTraP2 26.3.1"}, "notes": ["A carrier's mass is the harmonic mean over directions.", "The distance to the next band is the least at one k-point, among the states within 0.1 eV of the edge.", "The remaining notes are on the crystal's structure and ground state.", "The gap of a halide in r²SCAN+rVV10 is typically 25 to 35% too narrow, by our tests."], "caution": "Some of these results are doubtful; see the notes after them.", "values": {"electron_mass_mₑ": 4.6, "electron_masses_by_direction_mₑ": {"in the ab plane": 5.5, "along c": 3.4}, "electron_density_of_states_mass_mₑ": 6.8, "effective_density_of_conduction_states_at_300_K_per_cm3": 4.4e+20, "conduction_bottom_at": "M", "distance_to_the_next_conduction_band_eV": 0.0, "hole_mass_mₑ": 0.85, "hole_masses_by_direction_mₑ": {"in the ab plane": 1.1, "along c": 0.57}, "hole_density_of_states_mass_mₑ": 0.84, "effective_density_of_valence_states_at_300_K_per_cm3": 1.9e+19, "valence_top_at": "Γ", "distance_to_the_next_valence_band_eV": 0.54}, "structure": {"cell": {"a": 6.485, "c": 13.614}, "sites": [["Mg", "2c", "1/3", "2/3", 0.25], ["Sc", "2d", "2/3", "1/3", 0.25], ["In", "2b", 0, 0, 0], ["Cl", "12i", 0.0008, 0.3738, 0.6449]], "relaxed_in": "r²SCAN+rVV10", "starting_structure": "a calculated one from the Alexandria database"}, "ground_state": {"method": "r²SCAN+rVV10", "program": "dft", "energy_above_hull_meV_per_atom": 16, "magnetic_order": "none"}, "notes_on_the_results": {"on_the_method": {"known_error": "We have no test on bands as narrow as its electrons', whose masses depend strongly on the functional, and whose real carriers often hop as small polarons, while in our tests the holes' masses of nine semiconductors were 13% off HSE06's."}}, "run_times": {"this_property": ["r²SCAN+rVV10 single point with band energies, 6 runs (18 atoms, 32 k-points): from 5 s (bands at 20 k-points) to 30 s (bands at 147 k-points) on 16 vCPUs, summing to 97 s.", "BoltzTraP2, band interpolation and Boltzmann transport (18 atoms, 8 bands, 388 irreducible k-points): 14 s on 4 vCPUs (AMD EPYC).", "Together these used 27 vCPU-minutes."]}}